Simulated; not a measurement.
{"formula": "YZn3", "space_group": "Pnma", "property": "surface energy and work function", "of": {"face": "(1 0 1)", "termination": "Zn, with Y at 0.28 Å beneath it as cut"}, "method": {"name": "r²SCAN on a slab", "program": "dft", "known_error": "In our r²SCAN tests, work functions were 0.2 eV too low on average and up to 0.7 (37 faces of 16 crystals), and five elements' mean surface energies within 21% of measurement; compounds' are untested."}, "notes": ["The surface stress is rough: in our test on one face of a metal, it went from 0.8 to 1.9 N/m with the mesh and the thickness.", "The cut breaks 23.0 Y–Zn (2.98 to 3.19 Å) and 23.0 Zn–Zn (2.54 to 3.09 Å) bonds per nm², for the two new faces together.", "The slab is bare and stoichiometric. A learned potential (PET-OMat) chose its cut and starting positions, from which r²SCAN relaxed it. A reconstruction may have been missed, and no other thickness was tried."], "values": {"surface_energy_J_per_m2": 1.34, "work_function_eV": 3.66, "tensile_surface_stress_averaged_over_directions_N_per_m": 0.6, "outer_atoms_move_out_from_slab_middle_A": {"Zn": -0.2}}, "structure": {"cell": {"a": 6.644, "b": 4.338, "c": 10.009}, "sites": [["Y", "4c", 0.2202, 0.25, 0.1601], ["Zn", "4c", 0.0845, 0.25, 0.8541], ["Zn", "4c", 0.2761, 0.25, 0.4554], ["Zn", "4c", 0.4619, 0.25, 0.8931]], "relaxed_in": "r²SCAN", "starting_structure": "a measured one from the Crystallography Open Database", "slab": {"atoms": 32, "thickness_A": 11.1, "surface_cell": {"a": 4.34, "b": 12.01, "gamma": 90.0}}}, "ground_state": {"method": "r²SCAN", "program": "dft", "energy_above_hull_meV_per_atom": 0, "magnetic_order": "none"}, "notes_on_the_results": {"notes": ["Another cut of this face gives 1.42 J/m²."]}, "run_times": {"this_property": ["The learned potential PET-OMat, first guess at the structure, which DFT may not use (16 atoms): 11 s on 4 vCPUs (Intel Xeon).", "The learned potential PET-OMat, screening and relaxations of candidate slabs, 3 runs (at most 112 atoms): from 65 s (1 face) to 5.1 min (14 faces) on 16 vCPUs (AMD EPYC), summing to 7.4 min.", "r²SCAN relaxation in a fixed cell, 6 runs (cell with vacuum): from 26 s (32 atoms, 27 k-points, 5 steps) to 2.6 min (64 atoms, 20 k-points, 5 steps) on 16 vCPUs (AMD EPYC), summing to 5.9 min.", "r²SCAN single point, 10 runs: from 17 s (16 atoms, 819 k-points) to 2.1 min (64 atoms, 42 k-points, cell with vacuum) on 16 vCPUs (AMD EPYC), summing to 7.8 min.", "Together these used 5.6 vCPU-hours.", "These runs were for 6 cuts of its faces together."]}}